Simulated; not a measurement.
{"formula": "Tl2HgSiSe4", "space_group": "I-42m", "property": "lattice thermal conductivity", "of": {"temperature_K": 600}, "method": {"name": "the phonons' Boltzmann equation by relaxation times, with three-phonon and isotope scattering, and wave-like tunnelling between branches, on forces from r²SCAN+rVV10", "program": "The DFT code and phono3py 4.13, with our own scripts for the force constants", "known_error": "In our tests near 300 K, some in PBEsol, crystals that were too anharmonic for this method or had imaginary modes came out at 0.3 to 4 times the measured value."}, "notes": ["The crystal is taken as perfectly ordered, and any mixing of its elements on one kind of site, as in a solid solution, would usually lower the conductivity, and greatly if their masses differ widely.", "Wavevectors q are in the reciprocal axes of the conventional cell.", "The vibrations are calculated without spin–orbit coupling, which can shift them with such heavy atoms.", "The remaining notes are on the crystal's structure and ground state.", "Without spin–orbit coupling, a narrow gap in r²SCAN+rVV10 of a compound of Sb, Te, Hg or Tl can be too wide as well as too narrow.", "With spin–orbit coupling a gap in r²SCAN+rVV10 is usually too narrow, so it needn't be nearer the real one than the gap without."], "caution": "Some of these results are doubtful; see the notes after them.", "structure": {"cell": {"a": 7.969, "c": 6.744}, "sites": [["Tl", "4c", 0, 0.5, 0], ["Hg", "2a", 0, 0, 0], ["Si", "2b", 0, 0, 0.5], ["Se", "8i", 0.1627, 0.1627, 0.294]], "relaxed_in": "r²SCAN+rVV10", "starting_structure": "a calculated one from the Materials Project"}, "values": {"conductivity_W_per_m_K": null}, "ground_state": {"method": "r²SCAN+rVV10", "program": "dft", "energy_above_hull_meV_per_atom": 0, "magnetic_order": "none"}, "notes_on_the_results": {"notes": ["The conductivity isn't settled, since the fitted force constants give imaginary phonons, among them one of 3i cm⁻¹ at the zone-boundary point q = (0, 0, 1) (in the Brillouin zone of I-42m), moving the atoms mostly perpendicular to c, with 53% of its kinetic energy on Tl and 43% on Hg, which may be the fit's error or a real instability.", "With the imaginary modes simply left out, phono3py gives 0.25 W/(m K) at 600 K, as a mean over directions, with principal values from 0.21 to 0.34. That is by relaxation times and tunnelling, and without four-phonon scattering. It may be far off, and counts as no value. In our test in DFT, five real crystals with modes of up to 110i cm⁻¹ came out at 0.3 to 1.9 times their measured conductivities.", "Its harmonic spectrum, by frozen waves, leaves it unsettled whether any mode is imaginary. The lowest came out at 5i cm⁻¹ at the zone-boundary point q = (0, 0, 1)."]}, "run_times": {"this_property": ["Drawing of randomly displaced supercells: 1 s on 4 vCPUs (AMD EPYC).", "r²SCAN+rVV10 single point, 106 runs: from 7 s (32 atoms, 2×2×2 k-mesh) to 28 s (40 atoms, 16 k-points) on 16 vCPUs, summing to 22 min.", "r²SCAN+rVV10 single point, 38 runs: from 17 s (24 atoms, 9 k-points) to 30 s (24 atoms, 12 k-points) on 4 vCPUs (AMD EPYC), summing to 15 min.", "r²SCAN DFPT permittivity and Born charges with their ground state (8 atoms, 5×5×5 k-mesh, further k-points of its own for the field's response): 22 s on 16 vCPUs (AMD EPYC).", "phono3py, harmonic phonons, after a fit of force constants to given forces (8 atoms, 1,458 q-points): 20 s on 16 vCPUs (AMD EPYC).", "phono3py, phonon Boltzmann transport by relaxation times with three-phonon scattering, after a fit of force constants to given forces (8 atoms, 1,458 q-points): 2.4 min on 16 vCPUs (AMD EPYC).", "Together these used 7.7 vCPU-hours."]}}